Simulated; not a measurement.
{"formula": "Ag2CuPS4", "space_group": "I-4", "property": "Raman spectrum", "method": {"name": "harmonic modes at Γ, from force constants, Born charges and Raman tensors by perturbation theory in r²SCAN, with Placzek's formula for a powder's areas at 532 nm and 300 K, off resonance", "program": "The DFT code, with our own scripts for the modes, their symmetries and their areas", "known_error": "In our tests on 40 insulators, half of 110 measured Raman lines were met within 1.4%, and nine in ten within 7%; the line of largest area was the one that is measured strongest in 8 of 10 crystals (whose spectra we took from memory), and no efficiency was set against a measured one."}, "notes": ["Strongest means of largest area. Widths aren't calculated, and a narrow line may stand taller.", "Copper's filled 3d levels lie too high in r²SCAN, which often makes the gap far too narrow, so the electrons' response may be several times too large.", "Stability away from Γ wasn't calculated.", "The remaining notes are on the crystal's structure and ground state.", "r²SCAN puts Cu's and Ag's filled d levels too high, so such a compound's gap is typically 0.6 to 1.1 eV too narrow, and can close."], "caution": "Some of these results are doubtful; see the notes after them.", "values": {"lines_allowed_by_symmetry": 15, "strongest_line_cm-1": 388, "strongest_line_percent_of_area": 47, "strongest_line_efficiency_1e-9_per_cm_per_sr": 7800, "total_efficiency_1e-9_per_cm_per_sr": 16000, "lines": [{"frequency_cm-1": 17, "symmetry": "E", "area_percent_of_strongest": null, "kinetic_energy_and_motion": "Ag 75%, S 16%"}, {"frequency_cm-1": 53, "symmetry": "B", "area_percent_of_strongest": 2, "kinetic_energy_and_motion": "Ag 90%"}, {"frequency_cm-1": 65, "symmetry": "B", "area_percent_of_strongest": 9, "kinetic_energy_and_motion": "Ag 47%, Cu 34%"}, {"frequency_cm-1": 93, "symmetry": "E", "area_percent_of_strongest": "<1", "kinetic_energy_and_motion": "Cu 45%, Ag 43%"}, {"frequency_cm-1": 147, "symmetry": "E", "area_percent_of_strongest": 6, "kinetic_energy_and_motion": "S 46%, Ag 21%, Cu 18%"}, {"frequency_cm-1": 156, "symmetry": "B", "area_percent_of_strongest": 2, "kinetic_energy_and_motion": "S 43%, Cu 38%"}, {"frequency_cm-1": 219, "symmetry": "E", "area_percent_of_strongest": "<1", "kinetic_energy_and_motion": "S 81%"}, {"frequency_cm-1": 243, "symmetry": "A", "area_percent_of_strongest": 3, "kinetic_energy_and_motion": "S 100%"}, {"frequency_cm-1": 266, "symmetry": "B", "area_percent_of_strongest": 9, "kinetic_energy_and_motion": "S 82%, P 15%"}, {"frequency_cm-1": 267, "symmetry": "A", "area_percent_of_strongest": 2, "kinetic_energy_and_motion": "S 100%"}, {"frequency_cm-1": 292, "symmetry": "E", "area_percent_of_strongest": 61, "kinetic_energy_and_motion": "S 81%"}, {"frequency_cm-1": 304, "symmetry": "B", "area_percent_of_strongest": 13, "kinetic_energy_and_motion": "S 92%"}, {"frequency_cm-1": 388, "symmetry": "A", "area_percent_of_strongest": 100, "kinetic_energy_and_motion": "S 100%"}, {"frequency_cm-1": 476, "symmetry": "B", "area_percent_of_strongest": "<1", "kinetic_energy_and_motion": "P 62%, S 38%; stretches P–S"}, {"frequency_cm-1": 479, "symmetry": "E", "area_percent_of_strongest": 1, "kinetic_energy_and_motion": "P 61%, S 39%; stretches P–S"}], "optical_modes_by_where_symmetry_allows_them": {"Raman": "3A", "Raman and infrared": "6B + 6E"}, "mean_electronic_permittivity": 7.34}, "structure": {"cell": {"a": 5.645, "c": 10.004}, "sites": [["Ag", "2a", 0, 0, 0], ["Ag", "2c", 0, 0.5, 0.25], ["Cu", "2b", 0, 0, 0.5], ["P", "2d", 0, 0.5, 0.75], ["S", "8g", 0.1927, 0.27, 0.6307]], "relaxed_in": "r²SCAN", "starting_structure": "a calculated one from the Alexandria database"}, "ground_state": {"method": "r²SCAN", "program": "dft", "energy_above_hull_meV_per_atom": 6, "magnetic_order": "none"}, "notes_on_the_results": {"notes": ["Its lines under 50 cm⁻¹ aren't counted among the strongest, in the shares or in the efficiencies. They lie close to the laser's own line, and their areas go nearly as the inverse square of an unsure frequency. As calculated, and in percent of the strongest line above 50 cm⁻¹, the area is 35 at 17 cm⁻¹.", "With a least direct gap of only 1.61 eV in r²SCAN, the Raman strengths are rough, and in our test a gap of 1.2 eV gave ZnO the wrong strongest line. They grow fast as a gap narrows, so any error in the gap shows in them, and a laser of 2.33 eV that is near the real gap, or above it, gives other strengths, by resonance.", "The lowest frequency is too near zero to tell whether the crystal would distort, since for such a vibration a real one under 20 cm⁻¹ can't be told from an imaginary one.", "Polar modes are given at their transverse frequencies, with only the Raman area that is scattered within about 15 cm⁻¹ of those. Their longitudinal and oblique waves scatter at other frequencies, up to 507 cm⁻¹, and are left out of the lines, the total and the shares."]}, "run_times": {"this_property": ["r²SCAN DFPT Γ-point phonons, permittivity and Born charges with their ground state (8 atoms, 5×5×5 k-mesh, 5×5×5 k-mesh for the density and further k-points of its own for the field's response): 31 s on 16 vCPUs (AMD EPYC).", "r²SCAN DFPT Raman tensors and χ⁽²⁾ with their ground state (8 atoms, 4×4×4 k-mesh, 7×7×7 k-mesh for the density and further k-points of its own for the field's response): 3.5 min on 16 vCPUs (AMD EPYC).", "Together these used 65 vCPU-minutes."]}}